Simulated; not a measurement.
{"formula": "MgCoO3", "space_group": "P-1", "property": "electric field gradients and quadrupole couplings", "method": {"name": "r²SCAN+U (U = 2.3 eV on Co)", "program": "dft", "known_error": "In our tests on 74 crystals, none a known magnet or with a U, 83 quadrupole couplings lay typically 10% from the measured ones, but small ones can be far off, and in four salts with nearly degenerate d orbitals Fe's Mössbauer splittings were mostly 1.6 to 3 times too large."}, "notes": ["The gradients are for atoms at rest. Vzz is the tensor's principal value of largest size. A coupling is the size of eQVzz/h, for the isotope's tabulated quadrupole moment Q (Stone, IAEA, INDC(NDS)-0833, 2021). A site's number counts its element's sites in the structure's order.", "The gradients are those of the magnetic state, whose order, uneven filling of the orbitals or slight distortion can give a site a gradient or an asymmetry that the structure's symmetry forbids. Where it makes a site's atoms differ, the largest is given. An NQR line leaves out the hyperfine field of that order, which would split it.", "The remaining notes are on the crystal's structure and ground state.", "In our tests on oxides, the gap in r²SCAN with a U missed measured ones by 0.5 eV on average, and was about as often too wide as too narrow.", "r²SCAN+U can choose the wrong magnetic order, or give one to a crystal that really has none.", "With a U, an order of the d orbitals can distort a crystal far more than it really does."], "caution": "The crystal's structure or ground state is in some doubt; see the notes after the results.", "values": {"sites": {"Mg": {"Vzz_1e21_V_per_m2": 0.48, "asymmetry": 0.26, "isotope": "25Mg", "quadrupole_coupling_size_MHz": 2.31, "highest_NQR_line_MHz": 0.683}, "Co": {"Vzz_1e21_V_per_m2": -16.0, "asymmetry": 0.07, "Vzz_axis": "towards a neighbouring O", "isotope": "59Co", "quadrupole_coupling_size_MHz": 163, "highest_NQR_line_MHz": 34.9}, "O1": {"Vzz_1e21_V_per_m2": -8.18, "asymmetry": 0.5, "isotope": "17O", "quadrupole_coupling_size_MHz": 5.06, "highest_NQR_line_MHz": 1.46}, "O2": {"Vzz_1e21_V_per_m2": -8.58, "asymmetry": 0.63, "isotope": "17O", "quadrupole_coupling_size_MHz": 5.31, "highest_NQR_line_MHz": 1.49}, "O3": {"Vzz_1e21_V_per_m2": -11.3, "asymmetry": 0.27, "isotope": "17O", "quadrupole_coupling_size_MHz": 6.99, "highest_NQR_line_MHz": 2.07}}}, "structure": {"cell": {"a": 4.863, "b": 4.878, "c": 5.303, "alpha": 116.74, "beta": 90.5, "gamma": 119.2}, "sites": [["Mg", "2i", 0.1429, 0.2796, 0.4202], ["Co", "2i", 0.3346, 0.6831, 0.0197], ["O", "2i", 0.0643, 0.7782, 0.2311], ["O", "2i", 0.2821, 0.824, 0.7667], ["O", "2i", 0.4546, 0.513, 0.2303]], "relaxed_in": "r²SCAN+U (U = 2.3 eV on Co)", "starting_structure": "a calculated one from the Materials Project"}, "ground_state": {"method": "r²SCAN+U", "program": "dft", "energy_above_hull_meV_per_atom": 97, "magnetic_order": "antiferromagnetic"}, "notes_on_the_results": {"notes": ["By Löwdin's projections, Co's d orbitals hold 7.06 electrons, and dxy + dx²−y² − (dxz + dyz)/2 − dz² is −0.59, with z along the axis of Vzz. These counts move charge from anions to cations, so they compare only between sites with like neighbours, and to about 0.03 electron. A positive imbalance makes Vzz more positive, but uneven p orbitals, which aren't counted, often outweigh it.", "The remaining notes are on the crystal's structure and ground state.", "The crystal's relaxation began in space group R-3 with 10 atoms in the primitive cell, and didn't keep that symmetry.", "Learned potentials relaxed some other structures of this formula and put them higher, and DFT didn't calculate them, so one may still be lower.", "The electrons with a U may settle in several states, and this is the lowest that a search found in this cell."]}, "run_times": {"this_property": ["r²SCAN+U single point with electric field gradients (10 atoms, 448 k-points, spin-polarised): 78 s on 16 vCPUs (AMD EPYC).", "r²SCAN+U single point (10 atoms, 448 k-points, spin-polarised): 85 s on 16 vCPUs (AMD EPYC).", "Together these used 43 vCPU-minutes."]}}